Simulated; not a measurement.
{"formula": "BaGaSn", "space_group": "P3m1", "property": "Mössbauer parameters", "of": {"nucleus": "119Sn"}, "method": {"name": "r²SCAN", "program": "dft", "known_error": "In our tests its isomer shifts missed 27 measured ones by 0.12 mm/s on average, and its splittings were typically a quarter off, and too large for tin(II)."}, "notes": ["The parameters are for atoms at rest. Velocities are for the γ ray of 23.87 keV. The splitting has the sign of eQVzz, for the excited level's tabulated quadrupole moment Q of −132 mb (Stone, IAEA, INDC(NDS)-0833, 2021).", "The isomer shift is against CaSnO₃ or SnO₂, from the density at the nucleus by a straight line that is fitted to the measured shifts of 27 sites. How well it ranks similar crystals hasn't been tested.", "Spin–orbit coupling is left out, which can move the gradients at and beside Sn. In our tests it moved some heavy elements' by next to nothing, and Bi's in Bi₂Se₃ by over half."], "caution": "The crystal's structure or ground state is in some doubt; see the notes after the results.", "structure": {"cell": {"a": 4.591, "c": 5.258}, "sites": [["Ba", "1a", 0, 0, 0], ["Ga", "1b", "1/3", "2/3", 0.4231], ["Sn", "1c", "2/3", "1/3", 0.5335]], "relaxed_in": "r²SCAN", "starting_structure": "a calculated one from the Alexandria database"}, "values": {"sites": {"Sn": {"isomer_shift_mm_per_s": 1.94, "quadrupole_splitting_mm_per_s": 0.41, "Vzz_1e21_V_per_m2": -4.9, "asymmetry": 0, "Vzz_axis": "along c"}}}, "ground_state": {"method": "r²SCAN", "program": "dft", "energy_above_hull_meV_per_atom": 9, "magnetic_order": "none"}, "notes_on_the_results": {"notes": ["By Löwdin's projections, Sn's valence shell holds 1.26 s and 2.78 p electrons, of which the p orbital along the axis of Vzz holds 1.02 electrons, and the two across it 0.88 each on average. These counts move charge from anions to cations, so they compare only between sites with like neighbours, and to about 0.03 electron. In our tests an imbalance of under 0.2 electron followed the gradient poorly. In a few test crystals an s electron was worth about +3.6 mm/s of shift, and a p electron −0.4.", "The remaining notes are on the crystal's structure and ground state.", "The crystal lies 9 meV per atom above another structure of this formula, one built by analogy with a form of BaGaGe, in space group P6_3/mmc."]}, "run_times": {"this_property": ["r²SCAN single point with electric field gradients (3 atoms, 12,348 k-points): 42 s on 16 vCPUs (Intel Xeon).", "r²SCAN single point with electric field gradients (3 atoms, 5,184 k-points): 79 s on 4 vCPUs (Intel Xeon).", "r²SCAN single point (3 atoms, 2,250 k-points): 47 s on 4 vCPUs (Intel Xeon).", "Together these used 20 vCPU-minutes."]}}